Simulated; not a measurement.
{"series": "A molecule breaks one of a surface atom's bonds (the proton's relay: none; the surface: Si(111), with one F on each top Si atom; the site: 1; the bond: to *Si (a back bond); the atom's end groups: F₂; the atom's bonds to the solid: 2; the earlier steps: 1 × F₂)", "what_changes": "the etchant", "about": "These values are gathered from the members' own records, and the series may have further members that aren't given here. A pair of members is compared in the methods that have both. The methods disagree on it if two put it in opposite orders, each by more than any stated margin, and it's otherwise too close to tell if one is within that margin. Signs are counted likewise. A percentage is null where the mean size is within the margin. Agreement between methods doesn't show that they're right.", "quantities": [{"quantity": "the barrier from the lowest earlier minimum on the surface to the saddle, in eV", "methods_and_checks": [{"for": ["Br₂", "Cl₂", "H₂O"], "about": "Plane-wave PAW DFT on slabs in VASP 6.6.1, with no zero-point terms. A learned potential proposed the structures, r²SCAN+rVV10 converged them, and any other method is a single point on those. Where 17 saddles from the same search were set against experiments, mostly for small molecules on silicon and metals, r²SCAN+rVV10's energy from the gas was off by 0.38 eV on average (70% of their mean size), and too low in 16. Against seven measured activation energies of eliminations from silanes, halodisilanes and germanes in the gas, r²SCAN+rVV10 with zero-point terms was off by 0.18 eV on average (8%), and missed our mark on the changes between like reactions (0.28 eV off, or about 100% of their mean size). On those molecules ωB97M-V (7%) and CCSD(T) (5%) met our marks. The highest step of one atom's removal didn't predict the measured activation energies of eight whole etches of Si and SiO₂, and missed our mark. Three of those, all by halogens or their atoms, had a stage for which no path to a stable product was found, and the other five were off by 0.8 eV on average (about 80%). These checks, and any counts of repeated searches, are from calculations in our DFT code, another code. The quickest 26 of 28 steps that were searched afresh in both codes had the same sort of outcome, though in one a search found only a part of the path. Their r²SCAN+rVV10 barriers and other energies differed by a mean 0.018 eV (under 2%), and by at most 0.05 eV but for two reaction energies (0.13 and 0.28 eV), whose searches probably found different products. The other 2 weren't compared. RPBE has no dispersion term, so can put a state that dispersion binds, as it does a large adsorbed molecule, far too high. The methods' agreement is therefore also counted without it. A value “on a cluster” is a hybrid's on the slab, corrected to the named method on a cluster that is cut from it, and so isn't independent of that hybrid's."}, {"for": ["HCl"], "about": "Plane-wave PAW DFT on slabs in VASP 6.6.1, with no zero-point terms. A learned potential proposed the structures, r²SCAN+rVV10 converged them, and any other method is a single point on those. Where 17 saddles from the same search were set against experiments, mostly for small molecules on silicon and metals, r²SCAN+rVV10's energy from the gas was off by 0.38 eV on average (70% of their mean size), and too low in 16. Against seven measured activation energies of eliminations from silanes, halodisilanes and germanes in the gas, r²SCAN+rVV10 with zero-point terms was off by 0.18 eV on average (8%), and missed our mark on the changes between like reactions (0.28 eV off, or about 100% of their mean size). On those molecules ωB97M-V (7%) and CCSD(T) (5%) met our marks. The highest step of one atom's removal didn't predict the measured activation energies of eight whole etches of Si and SiO₂, and missed our mark. Three of those, all by halogens or their atoms, had a stage for which no path to a stable product was found, and the other five were off by 0.8 eV on average (about 80%). These checks, and any counts of repeated searches, are from calculations in our DFT code, another code. The quickest 26 of 28 steps that were searched afresh in both codes had the same sort of outcome, though in one a search found only a part of the path. Their r²SCAN+rVV10 barriers and other energies differed by a mean 0.018 eV (under 2%), and by at most 0.05 eV but for two reaction energies (0.13 and 0.28 eV), whose searches probably found different products. The other 2 weren't compared. RPBE has no dispersion term, so can put a state that dispersion binds, as it does a large adsorbed molecule, far too high. The methods' agreement is therefore also counted without it."}], "members": [{"member": "Br₂", "note": "Its own record lists a doubt. In the surface before the step F74 lies 1.7 Å under Si46, where it may not get directly from the gas.", "r²SCAN+rVV10": 0.64, "HSE06-D3(BJ)": 0.88, "rev-vdW-DF2": 0.57, "RPBE": 0.93, "ωB97M-V on a cluster": 1.32}, {"member": "Cl₂", "note": "Its own record lists a doubt. A search for the etchant's first reaction there has a record of its own. In the surface before the step F74 lies 1.7 Å under Si46, where it may not get directly from the gas. Its molecule's second half binds only later, and may well land elsewhere.", "r²SCAN+rVV10": 0.53, "HSE06-D3(BJ)": 0.73, "rev-vdW-DF2": 0.47, "RPBE": 0.85, "ωB97M-V on a cluster": 1.0}, {"member": "HCl", "note": "Its own record lists a doubt. In the surface before the step F74 lies 1.7 Å under Si46, where it may not get directly from the gas.", "r²SCAN+rVV10": 1.44, "HSE06-D3(BJ)": 1.66, "rev-vdW-DF2": 1.37, "RPBE": 1.9}, {"member": "H₂O", "note": "Only a later part of the step has a saddle. In the surface before the step F74 lies 1.7 Å under Si46, where it may not get directly from the gas."}], "agreement": {"margin": 0.03, "all methods but RPBE and ωB97M-V on a cluster": {"on_each_member's_sign": {"agree": 3, "disagree": 0}, "on_each_pair's_order": {"agree": 3, "disagree": 0}}, "all methods": {"on_each_member's_sign": {"agree": 3, "disagree": 0}, "on_each_pair's_order": {"agree": 3, "disagree": 0}}, "HSE06-D3(BJ) against r²SCAN+rVV10": {"on_each_member's_sign": {"agree": 3, "disagree": 0}, "on_each_pair's_order": {"agree": 3, "disagree": 0}, "mean_difference": 0.22, "mean_absolute_difference_as_percent_of_the_mean_size": 25.3, "mean_absolute_difference_in_changes_between_members_as_percent_of_their_mean_size": 4.4}, "rev-vdW-DF2 against r²SCAN+rVV10": {"on_each_member's_sign": {"agree": 3, "disagree": 0}, "on_each_pair's_order": {"agree": 3, "disagree": 0}, "mean_difference": -0.0667, "mean_absolute_difference_as_percent_of_the_mean_size": 7.7, "mean_absolute_difference_in_changes_between_members_as_percent_of_their_mean_size": 1.1}, "RPBE against r²SCAN+rVV10": {"on_each_member's_sign": {"agree": 3, "disagree": 0}, "on_each_pair's_order": {"agree": 3, "disagree": 0}, "mean_difference": 0.357, "mean_absolute_difference_as_percent_of_the_mean_size": 41.0, "mean_absolute_difference_in_changes_between_members_as_percent_of_their_mean_size": 18.7}, "ωB97M-V on a cluster against r²SCAN+rVV10": {"on_each_member's_sign": {"agree": 2, "disagree": 0}, "on_each_pair's_order": {"agree": 1, "disagree": 0}, "mean_difference": 0.575, "mean_absolute_difference_as_percent_of_the_mean_size": 98.3, "mean_absolute_difference_in_changes_between_members_as_percent_of_their_mean_size": 190.9}}}, {"quantity": "the largest rise on the whole way from the reactants to the products, any desorption included, in eV", "methods_and_checks": [{"for": ["Br₂", "Cl₂", "H₂O"], "about": "Plane-wave PAW DFT on slabs in VASP 6.6.1, with no zero-point terms. A learned potential proposed the structures, r²SCAN+rVV10 converged them, and any other method is a single point on those. Where 17 saddles from the same search were set against experiments, mostly for small molecules on silicon and metals, r²SCAN+rVV10's energy from the gas was off by 0.38 eV on average (70% of their mean size), and too low in 16. Against seven measured activation energies of eliminations from silanes, halodisilanes and germanes in the gas, r²SCAN+rVV10 with zero-point terms was off by 0.18 eV on average (8%), and missed our mark on the changes between like reactions (0.28 eV off, or about 100% of their mean size). On those molecules ωB97M-V (7%) and CCSD(T) (5%) met our marks. The highest step of one atom's removal didn't predict the measured activation energies of eight whole etches of Si and SiO₂, and missed our mark. Three of those, all by halogens or their atoms, had a stage for which no path to a stable product was found, and the other five were off by 0.8 eV on average (about 80%). These checks, and any counts of repeated searches, are from calculations in our DFT code, another code. The quickest 26 of 28 steps that were searched afresh in both codes had the same sort of outcome, though in one a search found only a part of the path. Their r²SCAN+rVV10 barriers and other energies differed by a mean 0.018 eV (under 2%), and by at most 0.05 eV but for two reaction energies (0.13 and 0.28 eV), whose searches probably found different products. The other 2 weren't compared. RPBE has no dispersion term, so can put a state that dispersion binds, as it does a large adsorbed molecule, far too high. The methods' agreement is therefore also counted without it. A value “on a cluster” is a hybrid's on the slab, corrected to the named method on a cluster that is cut from it, and so isn't independent of that hybrid's."}, {"for": ["HCl"], "about": "Plane-wave PAW DFT on slabs in VASP 6.6.1, with no zero-point terms. A learned potential proposed the structures, r²SCAN+rVV10 converged them, and any other method is a single point on those. Where 17 saddles from the same search were set against experiments, mostly for small molecules on silicon and metals, r²SCAN+rVV10's energy from the gas was off by 0.38 eV on average (70% of their mean size), and too low in 16. Against seven measured activation energies of eliminations from silanes, halodisilanes and germanes in the gas, r²SCAN+rVV10 with zero-point terms was off by 0.18 eV on average (8%), and missed our mark on the changes between like reactions (0.28 eV off, or about 100% of their mean size). On those molecules ωB97M-V (7%) and CCSD(T) (5%) met our marks. The highest step of one atom's removal didn't predict the measured activation energies of eight whole etches of Si and SiO₂, and missed our mark. Three of those, all by halogens or their atoms, had a stage for which no path to a stable product was found, and the other five were off by 0.8 eV on average (about 80%). These checks, and any counts of repeated searches, are from calculations in our DFT code, another code. The quickest 26 of 28 steps that were searched afresh in both codes had the same sort of outcome, though in one a search found only a part of the path. Their r²SCAN+rVV10 barriers and other energies differed by a mean 0.018 eV (under 2%), and by at most 0.05 eV but for two reaction energies (0.13 and 0.28 eV), whose searches probably found different products. The other 2 weren't compared. RPBE has no dispersion term, so can put a state that dispersion binds, as it does a large adsorbed molecule, far too high. The methods' agreement is therefore also counted without it."}], "members": [{"member": "Br₂", "note": "Its own record lists a doubt. In the surface before the step F74 lies 1.7 Å under Si46, where it may not get directly from the gas.", "r²SCAN+rVV10": 0.64, "HSE06-D3(BJ)": 0.88, "rev-vdW-DF2": 0.57, "RPBE": 1.13, "ωB97M-V on a cluster": 1.32}, {"member": "Cl₂", "note": "Its own record lists a doubt. A search for the etchant's first reaction there has a record of its own. In the surface before the step F74 lies 1.7 Å under Si46, where it may not get directly from the gas. Its molecule's second half binds only later, and may well land elsewhere.", "r²SCAN+rVV10": 0.53, "HSE06-D3(BJ)": 0.73, "rev-vdW-DF2": 0.47, "RPBE": 1.01, "ωB97M-V on a cluster": 1.0}, {"member": "HCl", "note": "Its own record lists a doubt. In the surface before the step F74 lies 1.7 Å under Si46, where it may not get directly from the gas.", "r²SCAN+rVV10": 1.44, "HSE06-D3(BJ)": 1.66, "rev-vdW-DF2": 1.37, "RPBE": 1.96}, {"member": "H₂O", "note": "Only a later part of the step has a saddle. In the surface before the step F74 lies 1.7 Å under Si46, where it may not get directly from the gas."}], "agreement": {"margin": 0.03, "all methods but RPBE and ωB97M-V on a cluster": {"on_each_member's_sign": {"agree": 3, "disagree": 0}, "on_each_pair's_order": {"agree": 3, "disagree": 0}}, "all methods": {"on_each_member's_sign": {"agree": 3, "disagree": 0}, "on_each_pair's_order": {"agree": 3, "disagree": 0}}, "HSE06-D3(BJ) against r²SCAN+rVV10": {"on_each_member's_sign": {"agree": 3, "disagree": 0}, "on_each_pair's_order": {"agree": 3, "disagree": 0}, "mean_difference": 0.22, "mean_absolute_difference_as_percent_of_the_mean_size": 25.3, "mean_absolute_difference_in_changes_between_members_as_percent_of_their_mean_size": 4.4}, "rev-vdW-DF2 against r²SCAN+rVV10": {"on_each_member's_sign": {"agree": 3, "disagree": 0}, "on_each_pair's_order": {"agree": 3, "disagree": 0}, "mean_difference": -0.0667, "mean_absolute_difference_as_percent_of_the_mean_size": 7.7, "mean_absolute_difference_in_changes_between_members_as_percent_of_their_mean_size": 1.1}, "RPBE against r²SCAN+rVV10": {"on_each_member's_sign": {"agree": 3, "disagree": 0}, "on_each_pair's_order": {"agree": 3, "disagree": 0}, "mean_difference": 0.497, "mean_absolute_difference_as_percent_of_the_mean_size": 57.1, "mean_absolute_difference_in_changes_between_members_as_percent_of_their_mean_size": 4.4}, "ωB97M-V on a cluster against r²SCAN+rVV10": {"on_each_member's_sign": {"agree": 2, "disagree": 0}, "on_each_pair's_order": {"agree": 1, "disagree": 0}, "mean_difference": 0.575, "mean_absolute_difference_as_percent_of_the_mean_size": 98.3, "mean_absolute_difference_in_changes_between_members_as_percent_of_their_mean_size": 190.9}}}, {"quantity": "the saddle's energy from the gas, in eV", "methods_and_checks": [{"for": ["Br₂", "Cl₂", "H₂O"], "about": "Plane-wave PAW DFT on slabs in VASP 6.6.1, with no zero-point terms. A learned potential proposed the structures, r²SCAN+rVV10 converged them, and any other method is a single point on those. Where 17 saddles from the same search were set against experiments, mostly for small molecules on silicon and metals, r²SCAN+rVV10's energy from the gas was off by 0.38 eV on average (70% of their mean size), and too low in 16. Against seven measured activation energies of eliminations from silanes, halodisilanes and germanes in the gas, r²SCAN+rVV10 with zero-point terms was off by 0.18 eV on average (8%), and missed our mark on the changes between like reactions (0.28 eV off, or about 100% of their mean size). On those molecules ωB97M-V (7%) and CCSD(T) (5%) met our marks. The highest step of one atom's removal didn't predict the measured activation energies of eight whole etches of Si and SiO₂, and missed our mark. Three of those, all by halogens or their atoms, had a stage for which no path to a stable product was found, and the other five were off by 0.8 eV on average (about 80%). These checks, and any counts of repeated searches, are from calculations in our DFT code, another code. The quickest 26 of 28 steps that were searched afresh in both codes had the same sort of outcome, though in one a search found only a part of the path. Their r²SCAN+rVV10 barriers and other energies differed by a mean 0.018 eV (under 2%), and by at most 0.05 eV but for two reaction energies (0.13 and 0.28 eV), whose searches probably found different products. The other 2 weren't compared. RPBE has no dispersion term, so can put a state that dispersion binds, as it does a large adsorbed molecule, far too high. The methods' agreement is therefore also counted without it. A value “on a cluster” is a hybrid's on the slab, corrected to the named method on a cluster that is cut from it, and so isn't independent of that hybrid's."}, {"for": ["HCl"], "about": "Plane-wave PAW DFT on slabs in VASP 6.6.1, with no zero-point terms. A learned potential proposed the structures, r²SCAN+rVV10 converged them, and any other method is a single point on those. Where 17 saddles from the same search were set against experiments, mostly for small molecules on silicon and metals, r²SCAN+rVV10's energy from the gas was off by 0.38 eV on average (70% of their mean size), and too low in 16. Against seven measured activation energies of eliminations from silanes, halodisilanes and germanes in the gas, r²SCAN+rVV10 with zero-point terms was off by 0.18 eV on average (8%), and missed our mark on the changes between like reactions (0.28 eV off, or about 100% of their mean size). On those molecules ωB97M-V (7%) and CCSD(T) (5%) met our marks. The highest step of one atom's removal didn't predict the measured activation energies of eight whole etches of Si and SiO₂, and missed our mark. Three of those, all by halogens or their atoms, had a stage for which no path to a stable product was found, and the other five were off by 0.8 eV on average (about 80%). These checks, and any counts of repeated searches, are from calculations in our DFT code, another code. The quickest 26 of 28 steps that were searched afresh in both codes had the same sort of outcome, though in one a search found only a part of the path. Their r²SCAN+rVV10 barriers and other energies differed by a mean 0.018 eV (under 2%), and by at most 0.05 eV but for two reaction energies (0.13 and 0.28 eV), whose searches probably found different products. The other 2 weren't compared. RPBE has no dispersion term, so can put a state that dispersion binds, as it does a large adsorbed molecule, far too high. The methods' agreement is therefore also counted without it."}], "members": [{"member": "Br₂", "note": "Its own record lists a doubt. In the surface before the step F74 lies 1.7 Å under Si46, where it may not get directly from the gas.", "r²SCAN+rVV10": 0.42, "HSE06-D3(BJ)": 0.63, "rev-vdW-DF2": 0.36, "RPBE": 1.13, "ωB97M-V on a cluster": 1.11}, {"member": "Cl₂", "note": "Its own record lists a doubt. A search for the etchant's first reaction there has a record of its own. In the surface before the step F74 lies 1.7 Å under Si46, where it may not get directly from the gas. Its molecule's second half binds only later, and may well land elsewhere.", "r²SCAN+rVV10": 0.33, "HSE06-D3(BJ)": 0.55, "rev-vdW-DF2": 0.29, "RPBE": 1.01, "ωB97M-V on a cluster": 0.83}, {"member": "HCl", "note": "Its own record lists a doubt. In the surface before the step F74 lies 1.7 Å under Si46, where it may not get directly from the gas.", "r²SCAN+rVV10": 1.28, "HSE06-D3(BJ)": 1.51, "rev-vdW-DF2": 1.23, "RPBE": 1.96}, {"member": "H₂O", "note": "Only a later part of the step has a saddle. In the surface before the step F74 lies 1.7 Å under Si46, where it may not get directly from the gas."}], "agreement": {"margin": 0.03, "all methods but RPBE and ωB97M-V on a cluster": {"on_each_member's_sign": {"agree": 3, "disagree": 0}, "on_each_pair's_order": {"agree": 3, "disagree": 0}}, "all methods": {"on_each_member's_sign": {"agree": 3, "disagree": 0}, "on_each_pair's_order": {"agree": 3, "disagree": 0}}, "HSE06-D3(BJ) against r²SCAN+rVV10": {"on_each_member's_sign": {"agree": 3, "disagree": 0}, "on_each_pair's_order": {"agree": 3, "disagree": 0}, "mean_difference": 0.22, "mean_absolute_difference_as_percent_of_the_mean_size": 32.5, "mean_absolute_difference_in_changes_between_members_as_percent_of_their_mean_size": 2.1}, "rev-vdW-DF2 against r²SCAN+rVV10": {"on_each_member's_sign": {"agree": 3, "disagree": 0}, "on_each_pair's_order": {"agree": 3, "disagree": 0}, "mean_difference": -0.05, "mean_absolute_difference_as_percent_of_the_mean_size": 7.4, "mean_absolute_difference_in_changes_between_members_as_percent_of_their_mean_size": 2.1}, "RPBE against r²SCAN+rVV10": {"on_each_member's_sign": {"agree": 3, "disagree": 0}, "on_each_pair's_order": {"agree": 3, "disagree": 0}, "mean_difference": 0.69, "mean_absolute_difference_as_percent_of_the_mean_size": 102.0, "mean_absolute_difference_in_changes_between_members_as_percent_of_their_mean_size": 3.2}, "ωB97M-V on a cluster against r²SCAN+rVV10": {"on_each_member's_sign": {"agree": 2, "disagree": 0}, "on_each_pair's_order": {"agree": 1, "disagree": 0}, "mean_difference": 0.595, "mean_absolute_difference_as_percent_of_the_mean_size": 158.7, "mean_absolute_difference_in_changes_between_members_as_percent_of_their_mean_size": 211.1}}}, {"quantity": "the adsorption energy, in eV", "methods_and_checks": [{"for": ["Br₂", "Cl₂", "H₂O"], "about": "Plane-wave PAW DFT on slabs in VASP 6.6.1, with no zero-point terms. A learned potential proposed the structures, r²SCAN+rVV10 converged them, and any other method is a single point on those. Where 17 saddles from the same search were set against experiments, mostly for small molecules on silicon and metals, r²SCAN+rVV10's energy from the gas was off by 0.38 eV on average (70% of their mean size), and too low in 16. Against seven measured activation energies of eliminations from silanes, halodisilanes and germanes in the gas, r²SCAN+rVV10 with zero-point terms was off by 0.18 eV on average (8%), and missed our mark on the changes between like reactions (0.28 eV off, or about 100% of their mean size). On those molecules ωB97M-V (7%) and CCSD(T) (5%) met our marks. The highest step of one atom's removal didn't predict the measured activation energies of eight whole etches of Si and SiO₂, and missed our mark. Three of those, all by halogens or their atoms, had a stage for which no path to a stable product was found, and the other five were off by 0.8 eV on average (about 80%). These checks, and any counts of repeated searches, are from calculations in our DFT code, another code. The quickest 26 of 28 steps that were searched afresh in both codes had the same sort of outcome, though in one a search found only a part of the path. Their r²SCAN+rVV10 barriers and other energies differed by a mean 0.018 eV (under 2%), and by at most 0.05 eV but for two reaction energies (0.13 and 0.28 eV), whose searches probably found different products. The other 2 weren't compared. RPBE has no dispersion term, so can put a state that dispersion binds, as it does a large adsorbed molecule, far too high. The methods' agreement is therefore also counted without it. A value “on a cluster” is a hybrid's on the slab, corrected to the named method on a cluster that is cut from it, and so isn't independent of that hybrid's."}, {"for": ["HCl"], "about": "Plane-wave PAW DFT on slabs in VASP 6.6.1, with no zero-point terms. A learned potential proposed the structures, r²SCAN+rVV10 converged them, and any other method is a single point on those. Where 17 saddles from the same search were set against experiments, mostly for small molecules on silicon and metals, r²SCAN+rVV10's energy from the gas was off by 0.38 eV on average (70% of their mean size), and too low in 16. Against seven measured activation energies of eliminations from silanes, halodisilanes and germanes in the gas, r²SCAN+rVV10 with zero-point terms was off by 0.18 eV on average (8%), and missed our mark on the changes between like reactions (0.28 eV off, or about 100% of their mean size). On those molecules ωB97M-V (7%) and CCSD(T) (5%) met our marks. The highest step of one atom's removal didn't predict the measured activation energies of eight whole etches of Si and SiO₂, and missed our mark. Three of those, all by halogens or their atoms, had a stage for which no path to a stable product was found, and the other five were off by 0.8 eV on average (about 80%). These checks, and any counts of repeated searches, are from calculations in our DFT code, another code. The quickest 26 of 28 steps that were searched afresh in both codes had the same sort of outcome, though in one a search found only a part of the path. Their r²SCAN+rVV10 barriers and other energies differed by a mean 0.018 eV (under 2%), and by at most 0.05 eV but for two reaction energies (0.13 and 0.28 eV), whose searches probably found different products. The other 2 weren't compared. RPBE has no dispersion term, so can put a state that dispersion binds, as it does a large adsorbed molecule, far too high. The methods' agreement is therefore also counted without it."}], "members": [{"member": "Br₂", "note": "Its own record lists a doubt. In the surface before the step F74 lies 1.7 Å under Si46, where it may not get directly from the gas.", "r²SCAN+rVV10": -0.23, "HSE06-D3(BJ)": -0.24, "rev-vdW-DF2": -0.21, "RPBE": 0.2, "ωB97M-V on a cluster": -0.21}, {"member": "Cl₂", "note": "Its own record lists a doubt. A search for the etchant's first reaction there has a record of its own. In the surface before the step F74 lies 1.7 Å under Si46, where it may not get directly from the gas.", "r²SCAN+rVV10": -0.2, "HSE06-D3(BJ)": -0.18, "rev-vdW-DF2": -0.18, "RPBE": 0.16, "ωB97M-V on a cluster": -0.17}, {"member": "HCl", "note": "Its own record lists a doubt. In the surface before the step F74 lies 1.7 Å under Si46, where it may not get directly from the gas.", "r²SCAN+rVV10": -0.16, "HSE06-D3(BJ)": -0.16, "rev-vdW-DF2": -0.14, "RPBE": 0.06}, {"member": "H₂O", "note": "Its own record lists a doubt. Its path starts with one bond already parted, for which no saddle was located. In the surface before the step F74 lies 1.7 Å under Si46, where it may not get directly from the gas.", "r²SCAN+rVV10": -0.39, "HSE06-D3(BJ)": -0.28, "rev-vdW-DF2": -0.31, "RPBE": 0.09, "ωB97M-V on a cluster": -0.33}], "agreement": {"margin": 0.03, "all methods but RPBE and ωB97M-V on a cluster": {"on_each_member's_sign": {"agree": 4, "disagree": 0}, "on_each_pair's_order": {"agree": 4, "disagree": 0, "too_close_to_tell": 2}}, "all methods": {"on_each_member's_sign": {"agree": 0, "disagree": 4}, "on_each_pair's_order": {"agree": 2, "disagree": 3, "too_close_to_tell": 1}}, "HSE06-D3(BJ) against r²SCAN+rVV10": {"on_each_member's_sign": {"agree": 4, "disagree": 0}, "on_each_pair's_order": {"agree": 4, "disagree": 0, "too_close_to_tell": 2}, "mean_difference": 0.03, "mean_absolute_difference_as_percent_of_the_mean_size": 14.3, "mean_absolute_difference_in_changes_between_members_as_percent_of_their_mean_size": 52.8}, "rev-vdW-DF2 against r²SCAN+rVV10": {"on_each_member's_sign": {"agree": 4, "disagree": 0}, "on_each_pair's_order": {"agree": 5, "disagree": 0, "too_close_to_tell": 1}, "mean_difference": 0.035, "mean_absolute_difference_as_percent_of_the_mean_size": 14.3, "mean_absolute_difference_in_changes_between_members_as_percent_of_their_mean_size": 25.0}, "RPBE against r²SCAN+rVV10": {"on_each_member's_sign": {"agree": 0, "disagree": 4}, "on_each_pair's_order": {"agree": 2, "disagree": 2, "too_close_to_tell": 2}, "mean_difference": 0.372, "mean_absolute_difference_as_percent_of_the_mean_size": 152.0, "mean_absolute_difference_in_changes_between_members_as_percent_of_their_mean_size": 118.1}, "ωB97M-V on a cluster against r²SCAN+rVV10": {"on_each_member's_sign": {"agree": 3, "disagree": 0}, "on_each_pair's_order": {"agree": 2, "disagree": 0, "too_close_to_tell": 1}, "mean_difference": 0.0367, "mean_absolute_difference_as_percent_of_the_mean_size": 13.4, "mean_absolute_difference_in_changes_between_members_as_percent_of_their_mean_size": 21.1}}}, {"quantity": "the reaction energy, in eV", "methods_and_checks": [{"for": ["Br₂", "Cl₂", "H₂O"], "about": "Plane-wave PAW DFT on slabs in VASP 6.6.1, with no zero-point terms. A learned potential proposed the structures, r²SCAN+rVV10 converged them, and any other method is a single point on those. Where 17 saddles from the same search were set against experiments, mostly for small molecules on silicon and metals, r²SCAN+rVV10's energy from the gas was off by 0.38 eV on average (70% of their mean size), and too low in 16. Against seven measured activation energies of eliminations from silanes, halodisilanes and germanes in the gas, r²SCAN+rVV10 with zero-point terms was off by 0.18 eV on average (8%), and missed our mark on the changes between like reactions (0.28 eV off, or about 100% of their mean size). On those molecules ωB97M-V (7%) and CCSD(T) (5%) met our marks. The highest step of one atom's removal didn't predict the measured activation energies of eight whole etches of Si and SiO₂, and missed our mark. Three of those, all by halogens or their atoms, had a stage for which no path to a stable product was found, and the other five were off by 0.8 eV on average (about 80%). These checks, and any counts of repeated searches, are from calculations in our DFT code, another code. The quickest 26 of 28 steps that were searched afresh in both codes had the same sort of outcome, though in one a search found only a part of the path. Their r²SCAN+rVV10 barriers and other energies differed by a mean 0.018 eV (under 2%), and by at most 0.05 eV but for two reaction energies (0.13 and 0.28 eV), whose searches probably found different products. The other 2 weren't compared. RPBE has no dispersion term, so can put a state that dispersion binds, as it does a large adsorbed molecule, far too high. The methods' agreement is therefore also counted without it. A value “on a cluster” is a hybrid's on the slab, corrected to the named method on a cluster that is cut from it, and so isn't independent of that hybrid's."}, {"for": ["HCl"], "about": "Plane-wave PAW DFT on slabs in VASP 6.6.1, with no zero-point terms. A learned potential proposed the structures, r²SCAN+rVV10 converged them, and any other method is a single point on those. Where 17 saddles from the same search were set against experiments, mostly for small molecules on silicon and metals, r²SCAN+rVV10's energy from the gas was off by 0.38 eV on average (70% of their mean size), and too low in 16. Against seven measured activation energies of eliminations from silanes, halodisilanes and germanes in the gas, r²SCAN+rVV10 with zero-point terms was off by 0.18 eV on average (8%), and missed our mark on the changes between like reactions (0.28 eV off, or about 100% of their mean size). On those molecules ωB97M-V (7%) and CCSD(T) (5%) met our marks. The highest step of one atom's removal didn't predict the measured activation energies of eight whole etches of Si and SiO₂, and missed our mark. Three of those, all by halogens or their atoms, had a stage for which no path to a stable product was found, and the other five were off by 0.8 eV on average (about 80%). These checks, and any counts of repeated searches, are from calculations in our DFT code, another code. The quickest 26 of 28 steps that were searched afresh in both codes had the same sort of outcome, though in one a search found only a part of the path. Their r²SCAN+rVV10 barriers and other energies differed by a mean 0.018 eV (under 2%), and by at most 0.05 eV but for two reaction energies (0.13 and 0.28 eV), whose searches probably found different products. The other 2 weren't compared. RPBE has no dispersion term, so can put a state that dispersion binds, as it does a large adsorbed molecule, far too high. The methods' agreement is therefore also counted without it."}], "members": [{"member": "Br₂", "note": "Its own record lists a doubt. In the surface before the step F74 lies 1.7 Å under Si46, where it may not get directly from the gas. It's to the lowest product found, which is at another bond or site than the path. The path's own is -1.20 eV in r²SCAN+rVV10. The lowest product also has Si46–F74 parted, which its energy includes.", "r²SCAN+rVV10": -1.33, "HSE06-D3(BJ)": -1.2, "rev-vdW-DF2": -1.13, "RPBE": -0.18}, {"member": "Cl₂", "note": "Its own record lists a doubt. A search for the etchant's first reaction there has a record of its own. In the surface before the step F74 lies 1.7 Å under Si46, where it may not get directly from the gas. It's to the lowest product found, which is at another bond or site than the path. The path's own is -2.25 eV in r²SCAN+rVV10. The lowest product also has Si46–F74 parted, which its energy includes.", "r²SCAN+rVV10": -2.37, "HSE06-D3(BJ)": -2.13, "rev-vdW-DF2": -2.09, "RPBE": -1.23}, {"member": "HCl", "note": "Its own record lists a doubt. In the surface before the step F74 lies 1.7 Å under Si46, where it may not get directly from the gas.", "r²SCAN+rVV10": -0.69, "HSE06-D3(BJ)": -0.54, "rev-vdW-DF2": -0.55, "RPBE": -0.05}, {"member": "H₂O", "note": "Its own record lists a doubt. In the surface before the step F74 lies 1.7 Å under Si46, where it may not get directly from the gas. It's to the lowest product found. The path's own is -0.95 eV in r²SCAN+rVV10.", "r²SCAN+rVV10": -1.04, "HSE06-D3(BJ)": -0.82, "rev-vdW-DF2": -0.84, "RPBE": -0.41}], "agreement": {"margin": 0.03, "all methods but RPBE": {"on_each_member's_sign": {"agree": 4, "disagree": 0}, "on_each_pair's_order": {"agree": 6, "disagree": 0}}, "all methods": {"on_each_member's_sign": {"agree": 4, "disagree": 0}, "on_each_pair's_order": {"agree": 5, "disagree": 1}}, "HSE06-D3(BJ) against r²SCAN+rVV10": {"on_each_member's_sign": {"agree": 4, "disagree": 0}, "on_each_pair's_order": {"agree": 6, "disagree": 0}, "mean_difference": 0.185, "mean_absolute_difference_as_percent_of_the_mean_size": 13.6, "mean_absolute_difference_in_changes_between_members_as_percent_of_their_mean_size": 7.5}, "rev-vdW-DF2 against r²SCAN+rVV10": {"on_each_member's_sign": {"agree": 4, "disagree": 0}, "on_each_pair's_order": {"agree": 6, "disagree": 0}, "mean_difference": 0.205, "mean_absolute_difference_as_percent_of_the_mean_size": 15.1, "mean_absolute_difference_in_changes_between_members_as_percent_of_their_mean_size": 7.9}, "RPBE against r²SCAN+rVV10": {"on_each_member's_sign": {"agree": 4, "disagree": 0}, "on_each_pair's_order": {"agree": 5, "disagree": 1}, "mean_difference": 0.89, "mean_absolute_difference_as_percent_of_the_mean_size": 65.6, "mean_absolute_difference_in_changes_between_members_as_percent_of_their_mean_size": 38.6}}}]}